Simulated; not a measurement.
{"formula": "CaYPd5Ge2", "space_group": "P4/mmm", "property": "orbital make-up of the electronic states", "method": {"name": "r²SCAN, with Löwdin's projections of the states", "program": "our DFT code", "known_error": "In our tests on 61 crystals, our DFT code and VASP agreed within 0.05 eV on a centre and 1 point on a share nine times in ten, but another choice of orbitals often changes a share by 10 to 60% of itself, and typically moves a centre by 0.1 eV, or by 0.3 for an early metal's d and 0.7 for a metal's p."}, "notes": ["Our DFT code projects the states on free atoms' orbitals, made orthogonal by Löwdin's method, and our own script averages over energy, so counts and shares are approximate.", "A shell's centre is the mean energy of the middle 80% of its filled states, over all its element's atoms, and its marks are the means around their 10% and 90% points. Its count includes its share of the bonds, so a formally empty shell has one too.", "Energies are from the Fermi level, and states are counted down to −12 eV, or −17 for Y 4d, Ge 4s and Ge 4p. A shell may have gaps between its marks, so its centre is a mean and needn't be a level. Weight in a distant band can pull a mark far out, and the centre too.", "Densities of states are of both spins, and are converged to about 5%, except beside narrow peaks and in dips. Those at the Fermi level are averaged over about 0.1 eV, so beside a steep edge they take in its tail.", "The rest of the states lies in shells that aren't named, such as most elements' outer s, or in no orbital, as between the atoms. Most metals' empty p shells aren't projected on, so their neighbours' counts and shares take in part of that weight.", "The empty d shell of Ca is projected on for the shares, and not for the counts.", "The d shells of Ca and Y are wide enough to take in part of the neighbours' states, so their weight in the filled states and at the Fermi level can be too high."], "structure": {"cell": {"a": 4.235, "c": 8.921}, "sites": [["Ca", "1a", 0, 0, 0], ["Y", "1b", 0, 0, 0.5], ["Pd", "1c", 0.5, 0.5, 0], ["Pd", "4i", 0, 0.5, 0.2273], ["Ge", "2h", 0.5, 0.5, 0.3625]], "relaxed_in": "r²SCAN", "starting_structure": "a calculated one from the Alexandria database"}, "values": {"filled_shells": {"Y 4d": {"electrons_per_atom": 1.8, "centre_eV": -2.8, "lower_mark_eV": -7.6, "upper_mark_eV": -0.2}, "Pd 4d": {"electrons_per_atom": 9.4, "centre_eV": -3.01, "lower_mark_eV": -4.6, "upper_mark_eV": -1.5}, "Ge 4s": {"electrons_per_atom": 1.3, "centre_eV": -9.5, "lower_mark_eV": -11.1, "upper_mark_eV": -4.1}, "Ge 4p": {"electrons_per_atom": 3.0, "centre_eV": -3.63, "lower_mark_eV": -6.3, "upper_mark_eV": -0.5}}, "states_at_the_fermi_level_per_eV_per_atom": 0.51, "mean_states_per_eV_per_atom_in_ranges_from_the_fermi_level": {"−1.5 to 0 eV": 0.54, "−0.3 to 0 eV": 0.58, "0 to 0.3 eV": 0.41, "0 to 1.5 eV": 0.34}, "shares_at_the_fermi_level_percent": {"Pd 4d": 33, "Ge 4p": 25, "Y 4d": 20, "Ca 3d": 4, "Ge 4s": 2, "the rest": 16}, "states_at_the_fermi_level_per_eV_per_atom_of_its_element": {"Ca 3d": 0.2, "Y 4d": 0.91, "Pd 4d": 0.3, "Ge 4s": 0.038, "Ge 4p": 0.58}}, "ground_state": {"method": "r²SCAN", "program": "our DFT code", "energy_above_hull_meV_per_atom": 71, "magnetic_order": "none"}, "notes_on_the_results": {"notes": ["Within 1.5 eV of the Fermi level the density of states, per eV and atom and averaged over about 0.1 eV, is highest (0.91) at −1.35 eV. Within 1.5 eV of the Fermi level it is lowest (0.22) at +0.65 eV."]}, "run_times": {"this_property": ["Our DFT code, r²SCAN single point with density of states, 2 runs (9 atoms, 324 k-points, 2,048-point k-mesh for the density of states): 17 to 20 s each on 16 vCPUs (AMD EPYC).", "Of these, the runs added for the analysis of the shells (methods run: r²SCAN) used 4.5 vCPU-minutes.", "Of these, the runs added for the analysis of the Fermi level (methods run: r²SCAN) used 5.3 vCPU-minutes.", "A calculation may also rest on runs that weren't added for it."]}}